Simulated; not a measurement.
{"formula": "C22H17P", "space_group": "P2_1", "property": "refractive index and optical absorption", "method": {"name": "r²SCAN+rVV10 by independent particles, moved to HSE06's gap, without excitons, local fields, phonons or spin–orbit coupling", "program": "dft", "known_error": "In our tests on three crystals of molecules or rare-gas atoms the refractive index was 6 to 9% too high, partly because their relaxed cells are denser than the measured ones."}, "notes": ["Local fields, which are strong in a molecule or a molecular ion, would lower the index most along its bonds, and can halve the birefringence.", "The onsets rest on HSE06's gap, which is too narrow in such crystals, and leave out excitons, which lower a real edge and so take back much of that error, or reverse it. In our two tests, that gap lay 0.3 and 0.4 eV above the measured edge of absorption.", "Coordinates of k are in the reciprocal axes of the conventional cell."], "caution": "The crystal's structure or ground state is in some doubt; see the notes after the results.", "values": {"refractive_index_at_long_wavelengths": 2.0, "electronic_permittivity": 4.0, "refractive_index_at_589_nm": 2.22, "refractive_index_at_589_nm_by_polarisation": {"at 10° from a": 1.85, "along b": 2.07, "nearly perpendicular to the ab plane": 2.66}, "birefringence_at_long_wavelengths": 0.431, "birefringence_at_589_nm": 0.812, "abbe_number": null, "onset_of_direct_absorption_at_1_per_μm_eV": 2.61, "onset_above_band_gap_eV": 0.06, "onset_of_direct_absorption_at_10_per_μm_eV": 2.61, "direct_absorption_at_589_nm_per_μm": 0, "efficiency_of_an_ideal_solar_cell_0.5_μm_thick_by_direct_absorption_percent": 10.2}, "structure": {"cell": {"a": 12.01, "b": 5.655, "c": 12.446, "beta": 115.45}, "sites": [["C", "2a", 0.0178, 0, 0.3648], ["C", "2a", 0.027, 0.1976, 0.3054], ["C", "2a", 0.0319, 0.9568, 0.8734], ["C", "2a", 0.0457, 0.7462, 0.8207], ["C", "2a", 0.0971, 0.9951, 0.489], ["C", "2a", 0.1014, 0.9992, 0.9941], ["C", "2a", 0.1329, 0.5809, 0.8933], ["C", "2a", 0.1724, 0.1877, 0.5325], ["C", "2a", 0.1871, 0.833, 0.0644], ["C", "2a", 0.2028, 0.6242, 0.0132], ["C", "2a", 0.2525, 0.2322, 0.6572], ["C", "2a", 0.2607, 0.0686, 0.7456], ["C", "2a", 0.2626, 0.4316, 0.378], ["C", "2a", 0.292, 0.2524, 0.3173], ["C", "2a", 0.321, 0.442, 0.6943], ["C", "2a", 0.335, 0.6359, 0.4113], ["C", "2a", 0.3331, 0.1136, 0.865], ["C", "2a", 0.3921, 0.2771, 0.2903], ["C", "2a", 0.3944, 0.4854, 0.8139], ["C", "2a", 0.401, 0.3223, 0.9001], ["C", "2a", 0.4365, 0.6587, 0.3855], ["C", "2a", 0.4645, 0.4802, 0.3242], ["H", "2a", 0.0342, 0.589, 0.1804], ["H", "2a", 0.0467, 0.3573, 0.6766], ["H", "2a", 0.088, 0.1625, 0.0327], ["H", "2a", 0.0934, 0.849, 0.5438], ["H", "2a", 0.1464, 0.4166, 0.8559], ["H", "2a", 0.2083, 0.9057, 0.721], ["H", "2a", 0.2416, 0.8631, 0.1587], ["H", "2a", 0.2357, 0.0942, 0.2915], ["H", "2a", 0.2694, 0.4939, 0.0676], ["H", "2a", 0.3121, 0.7779, 0.457], ["H", "2a", 0.3152, 0.5737, 0.6287], ["H", "2a", 0.3342, 0.9866, 0.9309], ["H", "2a", 0.4136, 0.1367, 0.2428], ["H", "2a", 0.4447, 0.6507, 0.8401], ["H", "2a", 0.4559, 0.361, 0.9933], ["H", "2a", 0.4575, 1.0004, 0.6973], ["H", "2a", 0.493, 0.8167, 0.413], ["P", "2a", 0.1304, 0.4029, 0.4133]], "relaxed_in": "r²SCAN+rVV10", "starting_structure": "a measured one from the Crystallography Open Database"}, "ground_state": {"method": "r²SCAN+rVV10", "program": "dft", "energy_above_hull_meV_per_atom": 175, "magnetic_order": "none"}, "notes_on_the_results": {"notes": ["Every transition is moved up by 0.58 eV, which makes the least direct gap 2.61 eV, as in HSE06. The band gap in HSE06 is 2.55 eV, and without phonons nothing is absorbed between the two.", "The transition across r²SCAN+rVV10's least direct gap, at a point near k = (0.07, 0.48, −0.52), is allowed: its Kane energy 2|p|²/m is 1.04 eV, as a mean over polarisations. Several states lie at each end, and the Kane energy is summed over those at one end.", "Some polarisation reaches 1 per μm at 2.61 eV, and at 3.28 eV all of them do, a spread of 0.67 eV. The first polarisation lies at 37° from c and the last at 13° from a, 88° apart.", "Up to 10 eV, the mean ε₂, smoothed by 0.1 eV, has peaks of 3.7 at 2.7 eV, 6.7 at 5.9 eV and 1.3 at 7.7 eV.", "The mean index rises by 0.6139 from 656 to 486 nm, for an Abbe number of 2.0, which doesn't count, since the crystal absorbs at or near those wavelengths.", "Sunlight (AM1.5G) offers 5.7 mA/cm² above the band gap of 2.55 eV, of which a film 500 nm thick on a mirror, with no reflection at its front, absorbs 4.9 by direct transitions. With only the radiative loss of a perfect absorber with that gap, a film's efficiency would be 10.2%.", "The remaining notes are on the crystal's structure and ground state.", "In our tests on crystals of molecules, so narrow a gap in r²SCAN+rVV10 was typically 25 to 40% narrower than HSE06's, which may itself be too narrow."]}, "run_times": {"this_property": ["HSE06 single point with band energies (80 atoms, 12 k-points, bands at 7 k-points): 76 s on 32 vCPUs (Intel Xeon).", "r²SCAN+rVV10 single point with independent-particle optics (80 atoms, 32 k-points, 16-point k-mesh for the optics, 298 bands, k·p interpolation between the k-points): 45 s on 16 vCPUs (AMD EPYC).", "r²SCAN+rVV10 single point with independent-particle optics (80 atoms, 32 k-points, 1 k-point for the optics, 103 empty bands): 35 s on 16 vCPUs (AMD EPYC).", "Together these used 62 vCPU-minutes."]}}